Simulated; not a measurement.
{"material": "RuB₂ on AlN(0001)", "family": "contacts to nitride semiconductors", "design": {"semiconductor": "AlN", "face": "(0001)", "contact": "RuB2"}, "name": "RuB₂ on AlN(0001)", "semiconductor": "AlN", "semiconductor_face": "(0001)", "contact": "RuB2", "contact_structure": "relaxed from COD 1510818", "contact_space_group": "Pmmn", "spin": "none, so any magnetic order is left out", "terminating_element": null, "segregated_element": null, "method": "Periodic cells of alternating semiconductor and contact, each with two interfaces and its own orientation of the contact, which takes the strain. The learned potential PET-MAD chose each cell's endings and arrangement. Our DFT code then relaxed all but the semiconductor's middle in r²SCAN (PAW, 480 eV). A barrier joins r²SCAN's Fermi level to the bulk's HSE06 band edges through the electrostatic potential in that middle, with spin–orbit coupling in the valence edge. It is the named face's, and the interface energy is the mean of that face's and the opposite one's. The interface energy is against the bulk semiconductor and the strained contact, whose strain energy is the learned potential's, at the chemical potentials given, which are in the middle of any range that is left free, and against the pure element for any added atoms. That with no reservoir has each cell at the potentials that favour it least, of those that the two crystals allow. A relaxation has settled once its forces are under 0.12 eV/Å and the next step promises under 0.03 eV, or once they are under 0.35 eV/Å and two steps have gained under 0.03 eV.", "check_against_measurements": {"summary": "This method failed its comparison with measurements on such contacts. Against published electron barriers of 13 contacts on GaN and AlN, it was 1.16 eV off (root mean square), though studies of n-type and p-type layers differ by more than that among themselves. Within one study, the difference between two contacts was 1.00 eV off, which is worse than the 0.42 eV of predicting none. AlGaN₂, BN, most compounds and interface energies are unchecked. That comparison came before the search was made to favour stoichiometric faces, and a rerun of most of its cases was still worse than predicting none. The calculated gaps of GaN and AlN are 3.15 and 5.61 eV, against a measured 3.43 (Liu et al., MRS Proceedings) and 6.02 (Physical Review B 82, 075208, 2010). So these values are this method's, and aren't known to be a real contact's.", "properties": {}}, "notes": ["on this polar face the barrier is rough, as the potential's slope in the semiconductor's middle is followed in a straight line to the face", "every interface is clean and at 0 K; the search lets the outer 3 to 4 Å of each crystal mix, which for a reactive metal can take up most or all of the contact, as that may be only 11 Å thick", "the search is short and can miss the lowest arrangement, and the barriers have no image lowering or band bending", "the k-mesh is shifted to leave out the zone's centre, so states at a band's very edge aren't sampled; a negative barrier means that the Fermi level lies in the band, and its size is rough", "VASP supplied the band edges' small steps from the k-mesh to the true extrema, and the spin–orbit shift", "in choosing the cells, any more or less N than a stoichiometric face has was priced at whichever end of the semiconductor's range of chemical potentials favours it least", "the search could add or remove outer atoms, so the element that meets the contact needn't be the one that usually ends this face"], "electron_barrier_eV": 2.57, "hole_barrier_eV": 3.03, "hse06_band_gap_eV": 5.61, "interface_energy_J_per_m2": 2.63, "interface_energy_with_no_reservoir_J_per_m2": 2.87, "values_are": "means over the cells", "cells_without_a_result": 0, "barrier_standard_error_eV": 0.17, "barrier_standard_error_is": "from these cells' scatter", "chemical_potentials_against_the_elements_eV": {"Al": -1.63, "N": -1.63, "Ru": -0.47, "B": -0.23}, "cells": [{"contact_face": "(100)", "contact_strains_percent": [0.4, -0.1], "area_angstrom2": 75.2, "formula": "Al81B76N81Ru40", "electron_barrier_eV": 2.86, "hole_barrier_eV": 2.75, "interface_energy_J_per_m2": 2.9, "rough_electron_barrier_at_the_opposite_face_eV": 2.82, "k_mesh": [4, 4, 1], "largest_force_eV_per_angstrom": 0.091, "relaxation_settled": true, "thickest_mixed_layer_angstrom": 0.0, "contact_atoms": 116, "contact_atoms_over_3.6_angstrom_from_the_semiconductors": 81, "structure_from_the_learned_potential": {"lattice_angstrom": [[9.318, 0.0, 0.0], [-4.659, 8.069, 0.0], [3.493, 1.067, 37.193]], "species": ["Ru", "Ru", "Ru", "B", "B", "Ru", "B", "B", "B", "B", "B", "B", "Ru", "Ru", "Ru", "Ru", "B", "B", "B", "B", "B", "B", "B", "B", "Ru", "Ru", "Ru", "Ru", "B", "B", "B", "B", "B", "N", "N", "N", "N", "N", "N", "N", "N", "N", "Al", "Al", "Al", "Al", "Al", "Al", "Al", "Al", "Al", "N", "N", "N", "N", "N", "N", "N", "N", "N", "Al", "Al", "Al", "Al", "Al", "Al", "Al", "Al", "Al", "N", "N", "N", "N", "N", "N", "N", "N", "N", "Al", "Al", "Al", "Al", "Al", "Al", "Al", "Al", "Al", "N", "N", "N", "N", "N", "N", "N", "N", "N", "Al", "Al", "Al", "Al", "Al", "Al", "Al", "Al", "Al", "N", "N", "N", "N", "N", "N", "N", "N", "N", "Al", "Al", "Al", "Al", "Al", "Al", "Al", "Al", "Al", "N", "N", "N", "N", "N", "N", "N", "N", "N", "Al", "Al", "Al", "Al", "Al", "Al", "Al", "Al", "Al", "N", "N", "N", "N", "N", "N", "N", "N", "N", "Al", "Al", "Al", "Al", "Al", "Al", "Al", "Al", "Al", "N", "N", "N", "N", "N", "N", "N", "N", "N", "Al", "Al", "Al", "Al", "Al", "Al", "Al", "Al", "Al", "N", "N", "N", "N", "N", "N", "N", "N", "N", "Al", "Al", "Al", "Al", "Al", "Al", "Al", "Al", "Al", "Ru", "B", "B", "B", "B", "Ru", "B", "B", "Ru", "B", "Ru", "Ru", "Ru", "B", "B", "B", "B", "B", "Ru", "B", "B", "B", "Ru", "B", "B", "Ru", "B", "B", "B", "B", "B", "B", "Ru", "Ru", "Ru", "Ru", "Ru", "Ru", "Ru", "B", "B", "B", "B", "B", "B", "B", "B", "B", "B", "B", "B", "B", "B", "B", "B", "Ru", "Ru", "Ru", "Ru", "Ru", "Ru", "Ru", "Ru", "B", "B", "B", "B", "B", "B", "B", "B", "B", "B", "B", "B", "B", "B", "B", "B", "Ru", "Ru", "Ru", "Ru"], "cartesian_positions_angstrom": [[2.917, 3.477, -14.924], [0.562, 7.496, -14.823], [-2.93, 5.476, -14.779], [5.048, 3.644, -14.765], [4.129, 5.24, -14.766], [-0.58, 1.458, -14.729], [-1.716, 7.238, -14.733], [-0.799, 5.651, -14.736], [6.475, 1.208, -14.711], [2.733, 7.69, -14.712], [0.654, 3.231, -14.674], [1.573, 1.638, -14.669], [0.656, 4.971, -13.403], [3.083, 0.765, -13.396], [6.487, 2.905, -13.372], [4.208, 6.847, -13.368], [5.282, 1.094, -13.32], [2.042, 6.713, -13.323], [4.338, 2.646, -13.322], [2.91, 5.117, -13.323], [-0.535, 3.101, -13.195], [0.87, 0.677, -13.19], [-1.46, 4.689, -13.143], [-2.879, 7.145, -13.142], [2.654, 3.321, -12.32], [0.744, 7.594, -12.048], [-0.768, 1.351, -12.002], [-2.993, 5.44, -12.001], [-1.541, 7.392, -11.726], [-0.57, 5.724, -11.729], [3.831, 5.111, -11.732], [4.796, 3.445, -11.731], [0.941, 2.325, -11.697], [1.556, 2.684, -10.359], [4.738, 2.765, -10.332], [3.214, 5.402, -10.332], [-1.586, 8.01, -10.318], [-0.064, 5.375, -10.319], [-1.498, 2.596, -10.225], [-0.052, 0.089, -10.221], [1.467, 8.015, -10.198], [-3.065, 5.399, -9.948], [1.571, 4.537, -9.804], [3.167, 1.775, -9.802], [6.248, 1.774, -9.727], [3.11, 7.206, -9.727], [-3.19, 7.214, -9.653], [-1.556, 4.385, -9.653], [-0.066, 7.131, -9.554], [4.711, 4.508, -9.551], [-0.01, 1.784, -9.529], [1.559, 4.493, -7.887], [3.121, 1.79, -7.885], [6.204, 1.784, -7.801], [3.094, 7.167, -7.8], [-1.528, 4.449, -7.749], [-3.122, 7.21, -7.748], [-0.029, 7.155, -7.717], [4.643, 4.472, -7.704], [0.028, 1.808, -7.688], [1.589, 2.708, -7.19], [-3.088, 5.389, -7.19], [6.208, -0.003, -7.179], [3.092, 5.389, -7.174], [4.662, 2.671, -7.174], [0.006, 5.349, -7.16], [3.083, 0.018, -7.159], [4.643, 8.064, -7.15], [7.754, 2.677, -7.149], [-0.009, -0.004, -5.263], [-1.56, 2.682, -5.263], [-3.1, 5.382, -5.282], [3.102, 0.012, -5.274], [1.572, 2.7, -5.295], [0.01, 5.369, -5.274], [6.21, -0.002, -5.282], [4.655, 2.679, -5.283], [3.095, 5.38, -5.283], [3.1, 7.172, -4.672], [6.209, 1.787, -4.672], [4.66, 4.483, -4.691], [-3.109, 7.172, -4.677], [0.005, 1.795, -4.684], [-1.555, 4.48, -4.677], [-0.001, 7.171, -4.683], [3.108, 1.796, -4.666], [1.558, 4.482, -4.666], [3.106, 7.173, -2.781], [6.212, 1.793, -2.781], [4.659, 4.483, -2.781], [-3.106, 7.173, -2.781], [0.0, 1.793, -2.781], [-1.553, 4.483, -2.781], [0.0, 7.173, -2.781], [3.106, 1.793, -2.781], [1.553, 4.483, -2.781], [0.0, 0.0, -2.193], [-1.553, 2.69, -2.193], [-3.106, 5.38, -2.193], [3.106, 0.0, -2.193], [1.553, 2.69, -2.193], [0.0, 5.38, -2.193], [6.212, 0.0, -2.193], [4.659, 2.69, -2.193], [3.106, 5.38, -2.193], [0.0, 0.0, -0.294], [-1.553, 2.69, -0.294], [-3.106, 5.38, -0.294], [3.106, 0.0, -0.294], [1.553, 2.69, -0.294], [0.0, 5.38, -0.294], [6.212, 0.0, -0.294], [4.659, 2.69, -0.294], [3.106, 5.38, -0.294], [3.106, 7.173, 0.294], [6.212, 1.793, 0.294], [4.659, 4.483, 0.294], [-3.106, 7.173, 0.294], [0.0, 1.793, 0.294], [-1.553, 4.483, 0.294], [0.0, 7.173, 0.294], [3.106, 1.793, 0.294], [1.553, 4.483, 0.294], [3.106, 7.173, 2.193], [6.212, 1.793, 2.193], [4.659, 4.483, 2.193], [-3.106, 7.173, 2.193], [0.0, 1.793, 2.193], [-1.553, 4.483, 2.193], [0.0, 7.173, 2.193], [3.106, 1.793, 2.193], [1.553, 4.483, 2.193], [0.0, 0.0, 2.781], [-1.553, 2.69, 2.781], [-3.106, 5.38, 2.781], [3.106, 0.0, 2.781], [1.553, 2.69, 2.781], [0.0, 5.38, 2.781], [6.212, 0.0, 2.781], [4.659, 2.69, 2.781], [3.106, 5.38, 2.781], [0.007, -0.004, 4.684], [-1.557, 2.689, 4.692], [-3.106, 5.388, 4.683], [3.105, -0.001, 4.696], [1.56, 2.685, 4.686], [-0.003, 5.387, 4.686], [6.207, 0.0, 4.688], [4.656, 2.687, 4.689], [3.106, 5.379, 4.693], [3.107, 7.182, 5.253], [6.204, 1.79, 5.271], [4.669, 4.481, 5.258], [-3.103, 7.174, 5.283], [0.003, 1.789, 5.252], [-1.558, 4.491, 5.256], [-0.003, 7.178, 5.275], [3.11, 1.788, 5.275], [1.544, 4.479, 5.25], [0.008, 1.789, 7.149], [1.533, 4.472, 7.154], [3.112, 7.19, 7.155], [-1.559, 4.498, 7.156], [4.679, 4.482, 7.164], [6.197, 1.786, 7.19], [-0.007, 7.187, 7.207], [3.117, 1.78, 7.209], [-3.096, 7.178, 7.221], [3.104, 5.38, 7.66], [-1.548, 2.696, 7.692], [1.55, 2.679, 7.729], [-0.013, 5.384, 7.735], [1.564, 8.062, 7.763], [-0.002, 0.014, 7.76], [4.659, 2.705, 7.771], [-3.098, 5.377, 7.78], [-1.552, 8.069, 7.798], [3.078, 5.364, 9.514], [-1.54, 2.704, 9.556], [1.562, 2.664, 9.651], [-0.02, 5.397, 9.657], [-0.007, 0.037, 9.683], [1.582, 8.035, 9.707], [4.65, 2.731, 9.719], [-3.083, 5.37, 9.723], [-1.55, 8.069, 9.865], [1.557, 4.484, 10.133], [6.247, 1.808, 10.211], [3.155, 7.09, 10.246], [-0.038, 1.84, 10.257], [4.603, 4.569, 10.271], [-1.534, 4.429, 10.284], [0.048, 7.139, 10.303], [3.102, 1.85, 10.303], [-3.187, 7.142, 10.356], [3.193, 0.035, 12.297], [2.985, 4.273, 12.458], [-0.491, 2.238, 12.454], [-1.382, 3.781, 12.456], [2.13, 5.76, 12.461], [4.233, 6.029, 12.477], [5.364, 0.269, 12.497], [4.51, 1.736, 12.515], [0.764, 3.974, 12.537], [-3.549, 7.469, 12.543], [6.639, 1.978, 12.629], [2.983, 2.566, 13.685], [0.645, 6.614, 13.683], [1.654, 0.693, 13.72], [-1.653, 6.394, 13.734], [-0.714, 4.811, 13.773], [4.241, 4.351, 13.783], [0.734, 2.281, 13.79], [8.842, 0.5, 13.77], [2.804, 6.797, 13.811], [5.136, 2.79, 13.837], [6.578, 0.296, 13.84], [6.472, 4.589, 13.812], [-2.813, 6.23, 15.189], [2.992, 4.204, 15.22], [-1.569, 8.007, 15.233], [2.078, 5.783, 15.224], [-1.41, 3.772, 15.218], [-0.5, 2.185, 15.224], [4.419, 1.766, 15.249], [5.338, 0.178, 15.246], [-3.723, 7.804, 15.226], [4.232, 5.971, 15.309], [0.735, 3.952, 15.318], [6.556, 1.938, 15.392], [0.614, 6.572, 16.648], [2.937, 2.544, 16.659], [8.773, 0.52, 16.639], [6.443, 4.569, 16.633], [2.765, 6.755, 16.69], [5.089, 2.734, 16.716], [1.611, 0.709, 16.667], [-0.724, 4.745, 16.68], [6.511, 0.273, 16.713], [4.177, 4.315, 16.689], [0.686, 2.298, 16.683], [-1.638, 6.344, 16.659], [2.044, 5.767, 18.113], [4.368, 1.74, 18.132], [-3.776, 7.79, 18.1], [-1.449, 3.749, 18.094], [5.289, 0.145, 18.123], [2.962, 4.177, 18.123], [-0.534, 2.161, 18.105], [-2.858, 6.206, 18.087], [4.198, 5.952, 18.149], [6.52, 1.92, 18.181], [-1.622, 7.98, 18.11], [0.706, 3.933, 18.134], [0.588, 6.557, 19.534], [2.916, 2.529, 19.57], [8.74, 0.507, 19.514], [6.417, 4.55, 19.476], [2.738, 6.74, 19.561], [5.07, 2.712, 19.584], [1.579, 0.693, 19.549], [-0.747, 4.729, 19.539], [6.478, 0.262, 19.571], [4.154, 4.302, 19.572], [0.66, 2.284, 19.555], [-1.664, 6.325, 19.533], [2.023, 5.756, 21.002], [4.356, 1.737, 21.029], [-3.792, 7.787, 20.983], [-1.46, 3.736, 20.953], [5.268, 0.132, 21.006], [2.955, 4.167, 21.025], [-0.542, 2.153, 20.985], [-2.879, 6.201, 20.949], [4.177, 5.944, 20.988], [6.506, 1.904, 21.002], [-1.642, 7.97, 20.966], [0.691, 3.923, 20.974]]}, "structure_relaxed_in_r2scan": {"lattice_angstrom": [[9.318, 0.0, 0.0], [-4.659, 8.069, 0.0], [3.448, 1.033, 37.258]], "species": ["Ru", "Ru", "Ru", "B", "B", "Ru", "B", "B", "B", "B", "B", "B", "Ru", "Ru", "Ru", "Ru", "B", "B", "B", "B", "B", "B", "B", "B", "Ru", "Ru", "Ru", "Ru", "B", "B", "B", "B", "B", "N", "N", "N", "N", "N", "N", "N", "N", "N", "Al", "Al", "Al", "Al", "Al", "Al", "Al", "Al", "Al", "N", "N", "N", "N", "N", "N", "N", "N", "N", "Al", "Al", "Al", "Al", "Al", "Al", "Al", "Al", "Al", "N", "N", "N", "N", "N", "N", "N", "N", "N", "Al", "Al", "Al", "Al", "Al", "Al", "Al", "Al", "Al", "N", "N", "N", "N", "N", "N", "N", "N", "N", "Al", "Al", "Al", "Al", "Al", "Al", "Al", "Al", "Al", "N", "N", "N", "N", "N", "N", "N", "N", "N", "Al", "Al", "Al", "Al", "Al", "Al", "Al", "Al", "Al", "N", "N", "N", "N", "N", "N", "N", "N", "N", "Al", "Al", "Al", "Al", "Al", "Al", "Al", "Al", "Al", "N", "N", "N", "N", "N", "N", "N", "N", "N", "Al", "Al", "Al", "Al", "Al", "Al", "Al", "Al", "Al", "N", "N", "N", "N", "N", "N", "N", "N", "N", "Al", "Al", "Al", "Al", "Al", "Al", "Al", "Al", "Al", "N", "N", "N", "N", "N", "N", "N", "N", "N", "Al", "Al", "Al", "Al", "Al", "Al", "Al", "Al", "Al", "Ru", "B", "B", "B", "B", "Ru", "B", "B", "Ru", "B", "Ru", "Ru", "Ru", "B", "B", "B", "B", "B", "Ru", "B", "B", "B", "Ru", "B", "B", "Ru", "B", "B", "B", "B", "B", "B", "Ru", "Ru", "Ru", "Ru", "Ru", "Ru", "Ru", "B", "B", "B", "B", "B", "B", "B", "B", "B", "B", "B", "B", "B", "B", "B", "B", "Ru", "Ru", "Ru", "Ru", "Ru", "Ru", "Ru", "Ru", "B", "B", "B", "B", "B", "B", "B", "B", "B", "B", "B", "B", "B", "B", "B", "B", "Ru", "Ru", "Ru", "Ru"], "cartesian_positions_angstrom": [[2.993, 3.521, -14.929], [0.622, 7.538, -14.825], [-2.882, 5.514, -14.781], [5.112, 3.687, -14.744], [4.19, 5.281, -14.742], [-0.511, 1.501, -14.704], [-1.655, 7.274, -14.731], [-0.746, 5.695, -14.734], [6.557, 1.261, -14.726], [2.81, 7.746, -14.725], [0.73, 3.28, -14.663], [1.65, 1.692, -14.659], [0.711, 5.065, -13.394], [3.188, 0.77, -13.38], [6.576, 2.958, -13.363], [4.288, 6.91, -13.363], [5.35, 1.144, -13.358], [2.108, 6.758, -13.358], [4.421, 2.67, -13.303], [2.968, 5.188, -13.303], [-0.393, 3.146, -13.15], [0.974, 0.773, -13.152], [-1.39, 4.731, -13.142], [-2.812, 7.191, -13.136], [2.669, 3.34, -12.397], [0.778, 7.625, -12.081], [-0.763, 1.355, -12.015], [-2.956, 5.468, -12.007], [-1.51, 7.398, -11.71], [-0.555, 5.756, -11.715], [3.79, 5.092, -11.705], [4.754, 3.43, -11.708], [0.961, 2.35, -11.73], [1.553, 2.689, -10.354], [4.74, 2.772, -10.306], [3.218, 5.41, -10.302], [-1.593, 8.009, -10.297], [-0.071, 5.374, -10.302], [-1.503, 2.604, -10.182], [-0.05, 0.087, -10.185], [1.468, 8.02, -10.153], [-3.064, 5.404, -9.951], [1.572, 4.537, -9.814], [3.162, 1.782, -9.813], [6.246, 1.775, -9.708], [3.107, 7.212, -9.708], [-3.188, 7.216, -9.648], [-1.556, 4.39, -9.648], [-0.059, 7.137, -9.564], [4.711, 4.514, -9.546], [0.0, 1.793, -9.537], [1.56, 4.496, -7.868], [3.122, 1.793, -7.868], [6.203, 1.787, -7.773], [3.097, 7.169, -7.772], [-1.532, 4.454, -7.732], [-3.122, 7.205, -7.731], [-0.033, 7.154, -7.71], [4.647, 4.476, -7.689], [0.032, 1.812, -7.68], [1.591, 2.711, -7.192], [-3.086, 5.391, -7.187], [6.205, -0.004, -7.183], [3.092, 5.39, -7.173], [4.661, 2.673, -7.172], [0.005, 5.351, -7.163], [3.083, 0.019, -7.164], [4.645, 8.07, -7.153], [7.758, 2.678, -7.155], [-0.008, -0.001, -5.257], [-1.558, 2.684, -5.257], [-3.098, 5.384, -5.273], [3.102, 0.013, -5.268], [1.574, 2.702, -5.287], [0.009, 5.37, -5.268], [6.209, -0.001, -5.276], [4.656, 2.681, -5.272], [3.096, 5.381, -5.273], [3.1, 7.174, -4.678], [6.21, 1.788, -4.678], [4.662, 4.485, -4.695], [-3.109, 7.174, -4.682], [0.007, 1.797, -4.69], [-1.554, 4.48, -4.682], [-0.001, 7.172, -4.688], [3.109, 1.797, -4.67], [1.558, 4.484, -4.67], [3.106, 7.173, -2.781], [6.212, 1.793, -2.781], [4.659, 4.483, -2.781], [-3.106, 7.173, -2.781], [0.0, 1.793, -2.781], [-1.553, 4.483, -2.781], [0.0, 7.173, -2.781], [3.106, 1.793, -2.781], [1.553, 4.483, -2.781], [0.0, 0.0, -2.193], [-1.553, 2.69, -2.193], [-3.106, 5.38, -2.193], [3.106, 0.0, -2.193], [1.553, 2.69, -2.193], [0.0, 5.38, -2.193], [6.212, 0.0, -2.193], [4.659, 2.69, -2.193], [3.106, 5.38, -2.193], [0.0, 0.0, -0.294], [-1.553, 2.69, -0.294], [-3.106, 5.38, -0.294], [3.106, 0.0, -0.294], [1.553, 2.69, -0.294], [0.0, 5.38, -0.294], [6.212, 0.0, -0.294], [4.659, 2.69, -0.294], [3.106, 5.38, -0.294], [3.106, 7.173, 0.294], [6.212, 1.793, 0.294], [4.659, 4.483, 0.294], [-3.106, 7.173, 0.294], [0.0, 1.793, 0.294], [-1.553, 4.483, 0.294], [0.0, 7.173, 0.294], [3.106, 1.793, 0.294], [1.553, 4.483, 0.294], [3.106, 7.173, 2.193], [6.212, 1.793, 2.193], [4.659, 4.483, 2.193], [-3.106, 7.173, 2.193], [0.0, 1.793, 2.193], [-1.553, 4.483, 2.193], [0.0, 7.173, 2.193], [3.106, 1.793, 2.193], [1.553, 4.483, 2.193], [0.0, 0.0, 2.781], [-1.553, 2.69, 2.781], [-3.106, 5.38, 2.781], [3.106, 0.0, 2.781], [1.553, 2.69, 2.781], [0.0, 5.38, 2.781], [6.212, 0.0, 2.781], [4.659, 2.69, 2.781], [3.106, 5.38, 2.781], [0.005, -0.001, 4.676], [-1.556, 2.69, 4.685], [-3.106, 5.383, 4.676], [3.103, -0.002, 4.685], [1.558, 2.685, 4.678], [-0.002, 5.384, 4.678], [6.212, 0.0, 4.679], [4.66, 2.691, 4.68], [3.105, 5.378, 4.687], [3.11, 7.179, 5.266], [6.207, 1.79, 5.277], [4.667, 4.483, 5.271], [-3.109, 7.17, 5.284], [0.003, 1.789, 5.264], [-1.557, 4.49, 5.267], [0.001, 7.178, 5.272], [3.112, 1.79, 5.273], [1.545, 4.478, 5.26], [0.008, 1.786, 7.156], [1.534, 4.472, 7.156], [3.113, 7.184, 7.162], [-1.564, 4.497, 7.162], [4.676, 4.481, 7.17], [6.203, 1.788, 7.181], [0.003, 7.184, 7.174], [3.119, 1.783, 7.176], [-3.108, 7.172, 7.193], [3.101, 5.376, 7.697], [-1.548, 2.695, 7.719], [1.561, 2.673, 7.743], [-0.013, 5.39, 7.744], [1.565, 8.062, 7.779], [0.0, 0.008, 7.789], [4.658, 2.698, 7.786], [-3.103, 5.383, 7.807], [-1.556, 8.061, 7.775], [3.067, 5.356, 9.546], [-1.539, 2.705, 9.582], [1.583, 2.652, 9.644], [-0.021, 5.412, 9.647], [-0.007, 0.032, 9.704], [1.584, 8.043, 9.7], [4.654, 2.717, 9.708], [-3.092, 5.373, 9.741], [-1.566, 8.046, 9.695], [1.535, 4.471, 10.172], [6.247, 1.807, 10.259], [3.147, 7.091, 10.298], [-0.014, 1.848, 10.265], [4.599, 4.544, 10.305], [-1.522, 4.446, 10.281], [0.01, 7.183, 10.27], [3.121, 1.774, 10.291], [-3.157, 7.163, 10.392], [3.221, 0.062, 12.545], [3.013, 4.261, 12.482], [-0.491, 2.234, 12.502], [-1.388, 3.775, 12.507], [2.132, 5.786, 12.461], [4.228, 6.014, 12.574], [5.377, 0.258, 12.512], [4.506, 1.762, 12.51], [0.742, 3.96, 12.573], [-3.51, 7.491, 12.621], [6.62, 1.98, 12.696], [2.946, 2.589, 13.765], [0.636, 6.582, 13.746], [1.642, 0.695, 13.797], [-1.713, 6.389, 13.747], [-0.722, 4.823, 13.805], [4.226, 4.347, 13.847], [0.724, 2.282, 13.845], [8.811, 0.502, 13.824], [2.795, 6.786, 13.871], [5.114, 2.769, 13.89], [6.566, 0.29, 13.876], [6.457, 4.537, 13.863], [-2.826, 6.22, 15.246], [2.994, 4.201, 15.294], [-1.586, 8.0, 15.325], [2.069, 5.79, 15.288], [-1.419, 3.782, 15.284], [-0.5, 2.181, 15.288], [4.409, 1.764, 15.304], [5.331, 0.165, 15.298], [-3.743, 7.81, 15.295], [4.234, 5.978, 15.363], [0.735, 3.962, 15.353], [6.56, 1.935, 15.433], [0.615, 6.577, 16.721], [2.942, 2.545, 16.743], [8.77, 0.526, 16.731], [6.443, 4.572, 16.713], [2.772, 6.756, 16.744], [5.098, 2.732, 16.764], [1.613, 0.71, 16.734], [-0.719, 4.747, 16.733], [6.507, 0.283, 16.764], [4.181, 4.321, 16.744], [0.684, 2.308, 16.736], [-1.643, 6.348, 16.712], [2.054, 5.779, 18.179], [4.379, 1.753, 18.199], [-3.766, 7.802, 18.175], [-1.437, 3.761, 18.162], [5.302, 0.155, 18.186], [2.977, 4.182, 18.195], [-0.519, 2.171, 18.18], [-2.846, 6.209, 18.158], [4.213, 5.96, 18.202], [6.534, 1.933, 18.237], [-1.609, 7.986, 18.177], [0.723, 3.947, 18.191], [0.598, 6.568, 19.589], [2.934, 2.537, 19.64], [8.754, 0.516, 19.591], [6.433, 4.558, 19.542], [2.752, 6.746, 19.631], [5.086, 2.72, 19.656], [1.596, 0.7, 19.625], [-0.731, 4.736, 19.609], [6.487, 0.273, 19.64], [4.169, 4.312, 19.646], [0.675, 2.297, 19.626], [-1.655, 6.334, 19.606], [2.035, 5.762, 21.074], [4.375, 1.746, 21.114], [-3.776, 7.785, 21.058], [-1.439, 3.743, 21.028], [5.279, 0.144, 21.08], [2.971, 4.176, 21.113], [-0.53, 2.168, 21.06], [-2.865, 6.212, 21.031], [4.188, 5.952, 21.052], [6.521, 1.914, 21.067], [-1.622, 7.978, 21.04], [0.71, 3.938, 21.04]]}}, {"contact_face": "(001)", "contact_strains_percent": [0.4, -6.2], "area_angstrom2": 25.1, "formula": "Al27B27N27Ru16", "electron_barrier_eV": 2.59, "hole_barrier_eV": 3.02, "interface_energy_J_per_m2": 2.4, "rough_electron_barrier_at_the_opposite_face_eV": 1.63, "k_mesh": [6, 6, 1], "largest_force_eV_per_angstrom": 0.037, "relaxation_settled": true, "thickest_mixed_layer_angstrom": 0.0, "contact_atoms": 43, "contact_atoms_over_3.6_angstrom_from_the_semiconductors": 34, "structure_from_the_learned_potential": {"lattice_angstrom": [[0.0, 5.38, 0.0], [-4.659, -2.69, 0.0], [-0.211, -0.107, 38.227]], "species": ["B", "B", "B", "B", "Ru", "Ru", "Ru", "Ru", "B", "B", "B", "N", "N", "N", "Al", "Al", "Al", "N", "N", "N", "Al", "Al", "Al", "N", "N", "N", "Al", "Al", "Al", "N", "N", "N", "Al", "Al", "Al", "N", "N", "N", "Al", "Al", "Al", "N", "N", "N", "Al", "Al", "Al", "N", "N", "N", "Al", "Al", "Al", "N", "N", "N", "Al", "Al", "Al", "N", "N", "N", "Al", "Al", "Al", "Ru", "Ru", "Ru", "Ru", "B", "B", "B", "B", "B", "B", "B", "B", "Ru", "Ru", "Ru", "Ru", "B", "B", "B", "B", "B", "B", "B", "B", "Ru", "Ru", "Ru", "Ru", "B", "B", "B", "B"], "cartesian_positions_angstrom": [[-2.264, 1.24, -14.948], [-4.634, -0.13, -14.949], [-0.867, 4.104, -14.945], [-3.154, 2.784, -14.945], [-2.754, -0.65, -14.12], [-0.378, 0.611, -14.12], [-2.74, 1.991, -12.95], [-0.388, 3.349, -12.947], [-4.446, 2.287, -11.772], [-3.341, 0.371, -11.769], [-1.569, 2.678, -11.505], [-4.656, 2.685, -10.344], [-3.105, -0.001, -10.341], [-1.548, 2.692, -10.083], [-4.621, -0.915, -9.682], [-1.546, -0.857, -9.679], [-3.115, 1.785, -9.641], [-4.64, -0.913, -7.809], [-1.556, -0.874, -7.807], [-3.122, 1.782, -7.784], [-1.549, 2.691, -7.189], [-3.108, -0.004, -7.148], [-0.003, -0.001, -7.148], [-3.106, -0.003, -5.278], [-0.002, 0.0, -5.278], [-1.551, 2.69, -5.304], [-0.003, 1.794, -4.662], [-1.553, 4.479, -4.662], [-3.103, 1.794, -4.666], [0.0, 1.793, -2.781], [-1.553, 4.483, -2.781], [-3.106, 1.793, -2.781], [-3.106, 0.0, -2.193], [0.0, 0.0, -2.193], [-1.553, 2.69, -2.193], [-3.106, 0.0, -0.294], [0.0, 0.0, -0.294], [-1.553, 2.69, -0.294], [0.0, 1.793, 0.294], [-1.553, 4.483, 0.294], [-3.106, 1.793, 0.294], [0.0, 1.793, 2.193], [-1.553, 4.483, 2.193], [-3.106, 1.793, 2.193], [-3.106, 0.0, 2.781], [0.0, 0.0, 2.781], [-1.553, 2.69, 2.781], [-3.106, -0.002, 4.686], [-0.002, 0.002, 4.686], [-1.551, 2.691, 4.696], [0.004, 1.792, 5.267], [-1.553, 4.488, 5.267], [-3.111, 1.791, 5.253], [-3.117, 1.788, 7.16], [-1.551, -0.886, 7.189], [-4.65, -0.898, 7.189], [-1.569, 2.683, 7.708], [-4.646, 2.688, 7.751], [-3.103, 0.015, 7.752], [-1.576, 2.679, 9.594], [-3.095, 0.028, 9.694], [-4.629, 2.688, 9.693], [-0.023, 1.844, 10.146], [-1.52, 4.442, 10.148], [-3.054, 1.825, 10.447], [-2.987, -0.695, 12.12], [-0.544, 0.456, 12.119], [-2.937, 1.892, 13.168], [-0.604, 3.238, 13.181], [-2.507, 3.834, 13.951], [-1.042, 1.296, 13.952], [-3.385, -0.003, 14.011], [-0.145, 5.144, 14.012], [-0.171, 2.448, 15.11], [-1.074, 4.013, 15.111], [-2.467, 1.128, 15.116], [-3.367, 2.686, 15.117], [-2.939, -0.786, 15.996], [-0.6, 0.543, 15.996], [-2.94, 1.894, 17.217], [-0.615, 3.236, 17.213], [-3.386, -0.023, 18.071], [-1.054, 1.318, 18.072], [-2.495, 3.814, 18.073], [-0.164, 5.154, 18.071], [-0.166, 2.468, 19.2], [-2.492, 1.124, 19.2], [-3.383, 2.666, 19.202], [-1.056, 4.009, 19.201], [-2.941, -0.792, 20.058], [-0.607, 0.544, 20.058], [-2.943, 1.894, 21.279], [-0.617, 3.236, 21.279], [-3.394, -0.014, 22.162], [-1.055, 1.313, 22.157], [-2.5, 3.815, 22.158], [-0.16, 5.143, 22.162]]}, "structure_relaxed_in_r2scan": {"lattice_angstrom": [[0.0, 5.38, 0.0], [-4.659, -2.69, 0.0], [-0.208, -0.112, 38.261]], "species": ["B", "B", "B", "B", "Ru", "Ru", "Ru", "Ru", "B", "B", "B", "N", "N", "N", "Al", "Al", "Al", "N", "N", "N", "Al", "Al", "Al", "N", "N", "N", "Al", "Al", "Al", "N", "N", "N", "Al", "Al", "Al", "N", "N", "N", "Al", "Al", "Al", "N", "N", "N", "Al", "Al", "Al", "N", "N", "N", "Al", "Al", "Al", "N", "N", "N", "Al", "Al", "Al", "N", "N", "N", "Al", "Al", "Al", "Ru", "Ru", "Ru", "Ru", "B", "B", "B", "B", "B", "B", "B", "B", "Ru", "Ru", "Ru", "Ru", "B", "B", "B", "B", "B", "B", "B", "B", "Ru", "Ru", "Ru", "Ru", "B", "B", "B", "B"], "cartesian_positions_angstrom": [[-2.266, 1.27, -14.969], [-4.651, -0.106, -14.975], [-0.862, 4.09, -14.974], [-3.135, 2.775, -14.97], [-2.761, -0.63, -14.148], [-0.366, 0.61, -14.147], [-2.735, 2.004, -12.959], [-0.407, 3.348, -12.964], [-4.406, 2.21, -11.718], [-3.396, 0.455, -11.716], [-1.563, 2.682, -11.492], [-4.646, 2.683, -10.298], [-3.104, 0.012, -10.297], [-1.537, 2.698, -10.038], [-4.614, -0.916, -9.684], [-1.546, -0.85, -9.683], [-3.104, 1.793, -9.641], [-4.639, -0.914, -7.777], [-1.557, -0.872, -7.777], [-3.123, 1.782, -7.75], [-1.548, 2.692, -7.204], [-3.108, -0.004, -7.154], [-0.004, -0.001, -7.154], [-3.107, -0.002, -5.264], [-0.002, -0.0, -5.264], [-1.551, 2.691, -5.292], [-0.004, 1.794, -4.677], [-1.554, 4.479, -4.677], [-3.103, 1.795, -4.68], [0.0, 1.793, -2.781], [-1.553, 4.483, -2.781], [-3.106, 1.793, -2.781], [-3.106, 0.0, -2.193], [0.0, 0.0, -2.193], [-1.553, 2.69, -2.193], [-3.106, 0.0, -0.294], [0.0, 0.0, -0.294], [-1.553, 2.69, -0.294], [0.0, 1.793, 0.294], [-1.553, 4.483, 0.294], [-3.106, 1.793, 0.294], [0.0, 1.793, 2.193], [-1.553, 4.483, 2.193], [-3.106, 1.793, 2.193], [-3.106, 0.0, 2.781], [0.0, 0.0, 2.781], [-1.553, 2.69, 2.781], [-3.106, -0.002, 4.674], [-0.002, 0.001, 4.674], [-1.552, 2.69, 4.684], [0.004, 1.791, 5.276], [-1.553, 4.488, 5.276], [-3.112, 1.79, 5.266], [-3.119, 1.786, 7.155], [-1.552, -0.886, 7.176], [-4.65, -0.9, 7.176], [-1.57, 2.681, 7.73], [-4.648, 2.686, 7.784], [-3.104, 0.013, 7.783], [-1.57, 2.682, 9.591], [-3.094, 0.028, 9.694], [-4.629, 2.688, 9.694], [-0.021, 1.855, 10.171], [-1.512, 4.436, 10.172], [-3.043, 1.83, 10.502], [-2.977, -0.681, 12.121], [-0.527, 0.456, 12.116], [-2.96, 1.881, 13.182], [-0.597, 3.246, 13.209], [-2.512, 3.824, 13.959], [-1.053, 1.298, 13.956], [-3.382, -0.017, 14.026], [-0.155, 5.155, 14.024], [-0.175, 2.441, 15.124], [-1.08, 4.015, 15.124], [-2.472, 1.115, 15.134], [-3.378, 2.687, 15.134], [-2.947, -0.794, 16.025], [-0.612, 0.541, 16.025], [-2.934, 1.896, 17.221], [-0.609, 3.24, 17.217], [-3.384, -0.02, 18.087], [-1.052, 1.321, 18.091], [-2.493, 3.813, 18.09], [-0.161, 5.154, 18.087], [-0.162, 2.464, 19.205], [-2.49, 1.12, 19.206], [-3.382, 2.67, 19.206], [-1.056, 4.013, 19.205], [-2.94, -0.791, 20.081], [-0.606, 0.544, 20.081], [-2.932, 1.897, 21.266], [-0.61, 3.239, 21.264], [-3.394, -0.0, 22.173], [-1.049, 1.316, 22.172], [-2.495, 3.819, 22.172], [-0.149, 5.135, 22.173]]}}, {"contact_face": "(011)", "contact_strains_percent": [1.0, -6.2], "area_angstrom2": 33.4, "formula": "Al36B28N36Ru16", "electron_barrier_eV": 2.28, "hole_barrier_eV": 3.33, "interface_energy_J_per_m2": 2.59, "rough_electron_barrier_at_the_opposite_face_eV": 2.13, "k_mesh": [6, 4, 1], "largest_force_eV_per_angstrom": 0.087, "relaxation_settled": true, "thickest_mixed_layer_angstrom": 0.0, "contact_atoms": 44, "contact_atoms_over_3.6_angstrom_from_the_semiconductors": 27, "structure_from_the_learned_potential": {"lattice_angstrom": [[0.0, 5.38, 0.0], [-6.212, 0.0, 0.0], [0.659, -1.342, 34.424]], "species": ["B", "B", "B", "B", "B", "B", "Ru", "Ru", "Ru", "Ru", "B", "B", "B", "N", "N", "N", "N", "Al", "Al", "Al", "Al", "N", "N", "N", "N", "Al", "Al", "Al", "Al", "N", "N", "N", "N", "Al", "Al", "Al", "Al", "N", "N", "N", "N", "Al", "Al", "Al", "Al", "N", "N", "N", "N", "Al", "Al", "Al", "Al", "N", "N", "N", "N", "Al", "Al", "Al", "Al", "N", "N", "N", "N", "Al", "Al", "Al", "Al", "N", "N", "N", "N", "Al", "Al", "Al", "Al", "N", "N", "N", "N", "Al", "Al", "Al", "Al", "B", "Ru", "Ru", "Ru", "Ru", "B", "B", "B", "B", "B", "B", "B", "B", "Ru", "Ru", "Ru", "Ru", "B", "B", "B", "B", "B", "B", "B", "B", "Ru", "Ru", "Ru", "Ru", "B", "B"], "cartesian_positions_angstrom": [[-5.645, 0.242, -14.506], [-5.662, 2.936, -14.474], [-4.492, 1.628, -14.0], [-4.459, 4.227, -13.964], [-0.769, 2.692, -13.308], [-0.804, 0.314, -13.282], [-2.506, 1.599, -13.104], [-2.36, 4.301, -13.072], [-5.009, 0.252, -12.537], [-5.084, 2.926, -12.401], [-0.427, 4.619, -11.836], [-1.334, 3.012, -11.676], [-2.971, 0.164, -11.559], [-0.023, 5.306, -10.407], [-4.671, 2.692, -10.257], [-1.526, 2.699, -10.225], [-3.088, 0.03, -10.137], [-6.183, 1.761, -9.724], [-3.128, 1.856, -9.674], [-4.676, 4.434, -9.668], [-1.539, 4.476, -9.595], [-0.003, 1.764, -7.823], [-4.668, 4.491, -7.793], [-3.102, 1.81, -7.786], [-1.544, 4.484, -7.752], [-4.667, 2.687, -7.183], [-3.113, 0.013, -7.169], [-1.545, 2.676, -7.164], [-6.206, 0.002, -7.144], [-3.109, 5.379, -5.284], [-4.664, 2.689, -5.293], [0.003, 0.001, -5.269], [-1.548, 2.686, -5.281], [-4.658, 4.48, -4.67], [0.002, 1.794, -4.665], [-1.555, 4.482, -4.673], [-3.108, 1.794, -4.675], [-4.659, 4.483, -2.781], [0.0, 1.793, -2.781], [-1.553, 4.483, -2.781], [-3.106, 1.793, -2.781], [-3.106, 5.38, -2.193], [-4.659, 2.69, -2.193], [0.0, 0.0, -2.193], [-1.553, 2.69, -2.193], [-3.106, 5.38, -0.294], [-4.659, 2.69, -0.294], [0.0, 0.0, -0.294], [-1.553, 2.69, -0.294], [-4.659, 4.483, 0.294], [0.0, 1.793, 0.294], [-1.553, 4.483, 0.294], [-3.106, 1.793, 0.294], [-4.659, 4.483, 2.193], [0.0, 1.793, 2.193], [-1.553, 4.483, 2.193], [-3.106, 1.793, 2.193], [-3.106, 5.38, 2.781], [-4.659, 2.69, 2.781], [0.0, 0.0, 2.781], [-1.553, 2.69, 2.781], [-3.112, 5.385, 4.694], [-4.65, 2.69, 4.694], [-0.001, -0.002, 4.683], [-1.554, 2.687, 4.696], [-4.664, 4.484, 5.262], [0.007, 1.79, 5.252], [-1.556, 4.488, 5.25], [-3.103, 1.793, 5.278], [-1.564, 4.495, 7.155], [-6.191, 1.792, 7.156], [-4.674, 4.484, 7.183], [-3.094, 1.787, 7.23], [-1.508, 2.71, 7.715], [-4.666, 2.698, 7.742], [-3.118, 5.351, 7.74], [-0.022, 0.01, 7.749], [-1.469, 2.726, 9.609], [-0.07, 0.011, 9.651], [-4.643, 2.69, 9.692], [-3.138, 5.339, 9.717], [-3.03, 1.802, 10.008], [-4.79, 4.471, 10.285], [-6.184, 1.779, 10.351], [-1.56, 4.455, 10.352], [-1.927, 1.624, 12.121], [-3.473, 0.213, 12.207], [-3.637, 2.889, 12.284], [-6.198, 1.603, 12.871], [-6.045, 4.258, 12.904], [-1.483, 0.091, 12.914], [-1.548, 3.073, 12.99], [-4.126, 1.52, 13.757], [-4.069, 4.297, 13.79], [-2.888, 0.212, 14.253], [-2.924, 2.928, 14.256], [-5.442, 4.263, 14.934], [-5.441, 1.564, 14.94], [-0.883, 2.919, 15.245], [-0.882, 0.217, 15.242], [-3.469, 4.262, 15.871], [-3.452, 1.57, 15.84], [-5.114, 2.913, 16.163], [-5.113, 0.23, 16.166], [-1.432, 4.258, 16.859], [-1.43, 1.572, 16.841], [-0.269, 2.916, 17.328], [-0.272, 0.219, 17.324], [-2.793, 4.255, 18.036], [-2.787, 1.58, 18.016], [-4.448, 2.924, 18.334], [-4.44, 0.239, 18.322], [-0.824, 4.253, 18.942], [-0.799, 1.555, 18.912], [-2.467, 2.901, 19.264], [-2.47, 0.24, 19.248]]}, "structure_relaxed_in_r2scan": {"lattice_angstrom": [[0.0, 5.38, 0.0], [-6.212, 0.0, 0.0], [0.714, -1.356, 34.393]], "species": ["B", "B", "B", "B", "B", "B", "Ru", "Ru", "Ru", "Ru", "B", "B", "B", "N", "N", "N", "N", "Al", "Al", "Al", "Al", "N", "N", "N", "N", "Al", "Al", "Al", "Al", "N", "N", "N", "N", "Al", "Al", "Al", "Al", "N", "N", "N", "N", "Al", "Al", "Al", "Al", "N", "N", "N", "N", "Al", "Al", "Al", "Al", "N", "N", "N", "N", "Al", "Al", "Al", "Al", "N", "N", "N", "N", "Al", "Al", "Al", "Al", "N", "N", "N", "N", "Al", "Al", "Al", "Al", "N", "N", "N", "N", "Al", "Al", "Al", "Al", "B", "Ru", "Ru", "Ru", "Ru", "B", "B", "B", "B", "B", "B", "B", "B", "Ru", "Ru", "Ru", "Ru", "B", "B", "B", "B", "B", "B", "B", "B", "Ru", "Ru", "Ru", "Ru", "B", "B"], "cartesian_positions_angstrom": [[-5.666, 0.234, -14.475], [-5.691, 2.939, -14.445], [-4.525, 1.618, -14.02], [-4.462, 4.23, -13.948], [-0.759, 2.624, -13.236], [-0.825, 0.342, -13.208], [-2.55, 1.624, -13.142], [-2.38, 4.295, -13.061], [-4.981, 0.275, -12.523], [-5.058, 2.91, -12.408], [-0.399, 4.578, -11.846], [-1.401, 2.984, -11.659], [-2.999, 0.195, -11.586], [-0.024, 5.292, -10.366], [-4.68, 2.68, -10.212], [-1.531, 2.707, -10.186], [-3.075, 0.039, -10.136], [-6.194, 1.75, -9.727], [-3.129, 1.857, -9.673], [-4.672, 4.436, -9.688], [-1.536, 4.481, -9.592], [-0.005, 1.765, -7.793], [-4.663, 4.494, -7.776], [-3.101, 1.809, -7.76], [-1.546, 4.485, -7.728], [-4.667, 2.69, -7.197], [-3.112, 0.014, -7.172], [-1.544, 2.677, -7.168], [-6.203, 0.002, -7.152], [-3.108, 5.381, -5.272], [-4.663, 2.692, -5.284], [0.003, 0.002, -5.261], [-1.549, 2.688, -5.269], [-4.657, 4.481, -4.68], [0.003, 1.795, -4.677], [-1.553, 4.483, -4.682], [-3.108, 1.795, -4.685], [-4.659, 4.483, -2.781], [0.0, 1.793, -2.781], [-1.553, 4.483, -2.781], [-3.106, 1.793, -2.781], [-3.106, 5.38, -2.193], [-4.659, 2.69, -2.193], [0.0, 0.0, -2.193], [-1.553, 2.69, -2.193], [-3.106, 5.38, -0.294], [-4.659, 2.69, -0.294], [0.0, 0.0, -0.294], [-1.553, 2.69, -0.294], [-4.659, 4.483, 0.294], [0.0, 1.793, 0.294], [-1.553, 4.483, 0.294], [-3.106, 1.793, 0.294], [-4.659, 4.483, 2.193], [0.0, 1.793, 2.193], [-1.553, 4.483, 2.193], [-3.106, 1.793, 2.193], [-3.106, 5.38, 2.781], [-4.659, 2.69, 2.781], [0.0, 0.0, 2.781], [-1.553, 2.69, 2.781], [-3.117, 5.387, 4.68], [-4.654, 2.694, 4.685], [-0.006, 0.001, 4.677], [-1.56, 2.691, 4.685], [-4.666, 4.488, 5.276], [0.002, 1.796, 5.26], [-1.566, 4.491, 5.263], [-3.109, 1.791, 5.29], [-1.581, 4.497, 7.151], [-6.202, 1.802, 7.146], [-4.68, 4.489, 7.181], [-3.104, 1.785, 7.219], [-1.522, 2.715, 7.738], [-4.673, 2.7, 7.765], [-3.126, 5.352, 7.799], [-0.037, 0.018, 7.76], [-1.485, 2.731, 9.606], [-0.093, 0.032, 9.625], [-4.653, 2.701, 9.686], [-3.156, 5.346, 9.75], [-3.038, 1.819, 10.05], [-4.841, 4.486, 10.31], [-6.207, 1.784, 10.36], [-1.541, 4.445, 10.441], [-1.909, 1.604, 12.122], [-3.47, 0.179, 12.202], [-3.705, 2.878, 12.279], [-6.198, 1.568, 12.92], [-5.994, 4.243, 12.898], [-1.465, 0.034, 12.807], [-1.52, 3.086, 12.912], [-4.095, 1.496, 13.768], [-4.037, 4.286, 13.799], [-2.826, 0.192, 14.228], [-2.871, 2.913, 14.217], [-5.394, 4.253, 14.941], [-5.39, 1.552, 14.949], [-0.843, 2.906, 15.217], [-0.853, 0.202, 15.226], [-3.414, 4.255, 15.856], [-3.394, 1.555, 15.834], [-5.068, 2.899, 16.149], [-5.07, 0.218, 16.149], [-1.394, 4.237, 16.862], [-1.389, 1.557, 16.838], [-0.233, 2.902, 17.312], [-0.231, 0.197, 17.309], [-2.759, 4.232, 18.031], [-2.753, 1.564, 18.015], [-4.422, 2.901, 18.321], [-4.408, 0.22, 18.292], [-0.784, 4.242, 18.945], [-0.749, 1.522, 18.92], [-2.431, 2.873, 19.256], [-2.45, 0.219, 19.209]]}}], "notes_on_the_results": {"notes": ["the search could add or remove atoms at the chemical potentials given, as if from a reservoir, and the interface energy includes what that gained; had the two crystals been their only source, with pure elements left over, the same cells would give 2.87 J/m², or less if those elements reacted in turn"]}, "run_times": ["structure search with the learned potential PET-MAD, 4 runs (97 to 278 atoms): 494 to 1,439 s each on 16 vCPUs (AMD EPYC, Intel Xeon).", "r²SCAN relaxation in our DFT code, 3 runs (97 to 278 atoms): 132 to 515 s each on 16 vCPUs (Intel Xeon).", "r²SCAN single point in our DFT code (278 atoms): 2,149 s on 16 vCPUs (Intel Xeon).", "r²SCAN single point in our DFT code, 2 runs (97 to 116 atoms): 107 to 123 s each on 16 vCPUs (Intel Xeon)."]}